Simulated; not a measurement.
{"formula": "Cd2BiI", "space_group": "I-42d", "property": "spin–orbit splittings at the band edges", "method": {"name": "r²SCAN with spin–orbit coupling", "program": "dft", "known_error": "In our tests on 11 semiconductors with no atom heavier than tellurium, r²SCAN's split-off energies were typically 5% under the measured ones (in Carrier and Wei, arXiv:cond-mat/0403409), while its gaps are usually too narrow, and its spin splittings have had only one test against measurement (Sakano et al., arXiv:1205.3005)."}, "notes": ["The bands, and so the gap, were made self-consistent with spin–orbit coupling, with no atom moved.", "The remaining notes are on the crystal's structure and ground state.", "Without spin–orbit coupling, the gap in r²SCAN+rVV10 of a compound of Pb, Bi or Po can be far wider than the real one, as it is in PbTe and Bi₂Te₃.", "With spin–orbit coupling a gap in r²SCAN+rVV10 is usually too narrow, so it needn't be nearer the real one than the gap without."], "structure": {"cell": {"a": 6.676, "c": 13.924}, "sites": [["Cd", "8d", 0.2139, 0.25, 0.125], ["Bi", "4a", 0, 0, 0], ["I", "4b", 0, 0, 0.5]], "relaxed_in": "r²SCAN+rVV10", "starting_structure": "a calculated one from the Alexandria database"}, "values": {"r²SCAN_gap_without_the_coupling_eV": 0.31, "r²SCAN_gap_with_the_coupling_eV": 0.0}, "ground_state": {"method": "r²SCAN+rVV10", "program": "dft", "energy_above_hull_meV_per_atom": 102, "magnetic_order": "none"}, "notes_on_the_results": {"notes": ["With the coupling any gap is under 0.05 eV in this functional, so there are no band edges to tell of.", "HSE06 with the coupling keeps a gap, of 0.13 eV.", "The remaining notes are on the crystal's structure and ground state.", "Spin–orbit coupling takes the ground state's density of states at the Fermi level from 0.00 to 0.08 per eV per atom."]}, "run_times": {"this_property": ["r²SCAN single point, 2 runs (8 atoms): 17 s (32 k-points) and 31 s (147 k-points) on 4 vCPUs (Intel Xeon).", "r²SCAN single point with band energies, 2 runs (8 atoms, 75 k-points): 20 s (bands at 12 k-points) and 47 s (bands at 62 k-points) on 4 vCPUs (Intel Xeon).", "r²SCAN+SOC single point with band energies (8 atoms, 75 k-points, with a search for the band edges over many further k-points): 47 s on 16 vCPUs (Intel Xeon).", "Together these used 20 vCPU-minutes."]}}